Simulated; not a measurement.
{"formula": "SrZn2", "space_group": "Imma", "property": "phonon spectrum", "method": {"name": "harmonic phonons by finite displacements in r²SCAN", "program": "The DFT code for the forces and phonopy 4.13 for the interpolation, with our own scripts for the force constants and sums", "known_error": "In our tests on crystals that r²SCAN makes metals without moments, the entropy at 298 K was typically 2% from the measured one and at worst 13% too low (13 crystals), the highest optical frequency at Γ, without any longitudinal shift, typically 4% and at worst 14% (14), and the zone's boundary wasn't tested."}, "notes": ["The force constants are from frozen waves at 12 distinct wavevectors, on a superlattice that is at least 15 Å across.", "The electrons are smeared by 0.15 eV, which weakens any anomaly that comes from the Fermi surface.", "The sums over the modes are given whether or not the crystal survives to each temperature, and leave out anharmonicity, thermal expansion and the electrons' part.", "The k-points can move a metal's low modes far: in our tests a denser mesh raised one by half in one metal, and made a large imaginary one real in another.", "An instability that the Fermi surface causes between the calculated wavevectors could be missed, as could a weak one to a uniform strain.", "The Debye temperature is that of a Debye spectrum with the same mean frequency, and can lie far from the usual one, which rests on the sound waves.", "The dispersion's lines are in the reciprocal axes of the conventional cell, and run from Γ up to the wave that doubles the primitive cell. A point with * is interpolated, which is least sure for the lowest branches, and can make a real mode imaginary.", "Wavevectors q are in the reciprocal axes of the conventional cell."], "values": {"has_imaginary_modes": false, "highest_frequency_cm-1": 157, "optical_frequencies_at_gamma_cm-1": [74, 75, 96, 98, 101, 101, 102, 125, 126, 131, 131, 134, 141, 147, 147], "frequencies_at_zone_boundary_cm-1": {"q = (0, 1/2, 1/2)": [47, 52, 57, 65, 77, 96, 96, 99, 100, 108, 111, 121, 126, 132, 135, 135, 146, 147], "q = (1/2, 0, 1/2)": [51, 66, 69, 72, 78, 89, 95, 95, 100, 109, 110, 125, 129, 130, 133, 142, 149, 150], "q = (0, 0, 1)": [65, 65, 78, 80, 80, 83, 84, 92, 104, 111, 113, 119, 120, 125, 130, 131, 135, 157], "q = (1/2, 1/2, 0)": [65, 65, 76, 76, 83, 83, 91, 91, 105, 105, 118, 118, 125, 125, 137, 137, 152, 152]}, "dispersion_cm-1": {"(ζ, 0, 0)": {"ζ = 0": [0, 0, 0, 74, 75, 96, 98, 101, 101, 103, 125, 126, 131, 131, 134, 141, 147, 147], "ζ = 1/4*": [26, 39, 62, 75, 83, 87, 96, 96, 96, 110, 115, 120, 131, 133, 138, 142, 147, 156], "ζ = 1/2": [56, 69, 69, 79, 80, 89, 95, 99, 100, 106, 115, 116, 125, 130, 130, 148, 149, 152], "ζ = 3/4*": [65, 68, 71, 73, 81, 82, 88, 95, 105, 106, 113, 121, 122, 132, 136, 137, 143, 146], "ζ = 1": [65, 65, 78, 80, 80, 83, 84, 92, 104, 111, 113, 119, 120, 125, 130, 131, 135, 157]}, "(0, ζ, 0)": {"ζ = 0": [0, 0, 0, 74, 75, 96, 98, 101, 101, 103, 125, 126, 131, 131, 134, 141, 147, 147], "ζ = 1/4*": [15, 21, 39, 75, 76, 94, 96, 100, 102, 104, 125, 126, 130, 131, 134, 140, 144, 148], "ζ = 1/2": [33, 43, 69, 77, 81, 88, 90, 96, 104, 109, 122, 124, 128, 129, 134, 135, 137, 152], "ζ = 3/4*": [52, 61, 78, 81, 82, 83, 88, 90, 107, 110, 114, 121, 124, 128, 129, 133, 134, 156], "ζ = 1": [65, 65, 78, 80, 80, 83, 84, 92, 104, 111, 113, 119, 120, 125, 130, 131, 135, 157]}, "(0, 0, ζ)": {"ζ = 0": [0, 0, 0, 74, 75, 96, 98, 101, 101, 103, 125, 126, 131, 131, 134, 141, 147, 147], "ζ = 1/4*": [21, 24, 33, 71, 75, 90, 97, 98, 99, 105, 121, 130, 130, 134, 135, 141, 146, 146], "ζ = 1/2": [42, 47, 65, 68, 75, 80, 91, 93, 102, 105, 117, 126, 128, 132, 135, 139, 146, 147], "ζ = 3/4*": [62, 63, 70, 72, 75, 84, 93, 94, 102, 107, 114, 118, 125, 126, 130, 135, 143, 154], "ζ = 1": [65, 65, 78, 80, 80, 83, 84, 92, 104, 111, 113, 119, 120, 125, 130, 131, 135, 157]}}, "density_of_states": {"bin_width_cm-1": 10, "percent_of_modes": [0, 0, 1, 1, 3, 5, 5, 10, 9, 10, 12, 8, 11, 12, 10, 4]}, "mean_frequency_cm-1": 104, "mean_frequency_by_element_cm-1": {"Sr": 102, "Zn": 105}, "debye_temperature_of_the_mean_frequency_K": 200, "widest_gap_cm-1": 0, "zero_point_energy_meV_per_atom": 19.4, "vibrational_free_energy_meV_per_atom": {"50 K": 18, "100 K": 12, "200 K": -17, "298 K": -56, "600 K": -223, "1000 K": -505}, "vibrational_entropy_J_per_K_mol_atoms": {"50 K": 6.8, "100 K": 18.6, "200 K": 34.2, "298 K": 43.8, "600 K": 61.0, "1000 K": 73.7}, "isochoric_heat_capacity_J_per_K_mol_atoms": {"50 K": 12.7, "100 K": 20.6, "200 K": 23.7, "298 K": 24.4, "600 K": 24.8, "1000 K": 24.9}, "isochoric_specific_heat_at_298_K_J_per_g_K": 0.335, "mean_on_site_force_constant_N_per_m": {"Sr": 60, "Zn": 46}, "rms_displacement_along_one_axis_at_298_K_Å": {"Sr": 0.119, "Zn": 0.126}, "rms_displacement_along_one_axis_at_0_K_Å": {"Sr": 0.047, "Zn": 0.053}, "rms_displacement_by_axis_at_298_K_Å": {"Sr": {"a": 0.119, "b": 0.118, "c": 0.122}, "Zn": {"a": 0.12, "b": 0.133, "c": 0.125}}}, "structure": {"cell": {"a": 4.753, "b": 7.712, "c": 7.637}, "sites": [["Sr", "4e", 0, 0.25, 0.0548], ["Zn", "8h", 0, 0.0703, 0.6624]], "relaxed_in": "r²SCAN", "starting_structure": "a measured one from the Crystallography Open Database"}, "ground_state": {"method": "r²SCAN", "program": "dft", "energy_above_hull_meV_per_atom": 0, "magnetic_order": "none"}, "notes_on_the_results": {"notes": ["The zone's boundary is listed only where a wave doubles the cell. The softest mode there has 71% of its kinetic energy on Zn and 29% on Sr. Zn moves furthest.", "The spectrum has no gap wider than 6 cm⁻¹."]}, "run_times": {"this_property": ["r²SCAN single point, 58 runs: from 25 s (6 atoms, 768 k-points) to 1.9 min (24 atoms, 192 k-points) on 16 vCPUs (AMD EPYC), summing to 66 min.", "phonopy, phonon spectrum and thermal properties from given force constants (6 atoms): 2 s on 4 vCPUs (AMD EPYC).", "phonopy, phonon density of states from given force constants (6 atoms): 1 s on 4 vCPUs (AMD EPYC).", "phonopy, phonon dispersion from given force constants (6 atoms): 1 s on 4 vCPUs (AMD EPYC).", "Together these used 18 vCPU-hours."]}}